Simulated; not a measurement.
{"series": "The resistivity of foreign atoms on the Al site 4d of Al3Ta", "what_changes": "the foreign element", "about": "These values are gathered from the members' own records, and the series may have further members that aren't given here. A pair of members is compared in the methods that have both. The methods disagree on it if two put it in opposite orders, each by more than any stated margin, and it's otherwise too close to tell if one is within that margin. Signs are counted likewise. A percentage is null where the mean size is within the margin. Agreement between methods doesn't show that they're right.", "quantities": [{"quantity": "the added resistivity in the dilute limit, in µΩ·cm per at.%, as a mean over directions", "methods_and_checks": ["The cold residual resistivity of a lone relaxed defect, by plane-wave PAW DFT, with no spin–orbit coupling. This method passed its lab check on elemental metals. The main method differed from the measured residual resistivities of 67 solutes and vacancies, in 12 elemental metals, by 30% on average, where our limit for passing is 35%. The 6 vacancies were off by a factor of 1.6 on average (5 too high), and the 12 solutes in cobalt by a factor of 1.6 on average (11 too low). The worst was a magnetic solute, too low by a factor of 4.9 in r²SCAN, but within a quarter in three other functionals. The main method differed from 6 less certain values, among them Ru's only two, by a factor of 2.3 on average. We found no measurement for Rh, Ir or a compound."], "members": [{"member": "C bound to a vacancy on the Al site 4d", "note": "Defects add very much in this crystal, as they do in semimetals. The value is only the slope at vanishing concentration, with the pure, cold crystal's Fermi level. A whole at.% would shift and blur the bands, and may add far less, as it may at room temperature. Spin–orbit coupling, which these values lack, raises the small cell's by 79%.", "r²SCAN": 90.2, "PBEsol": 86.4, "RPBE": 87.8, "LAK": 90.1}, {"member": "N bound to a vacancy on the Al site 4d", "note": "Defects add very much in this crystal, as they do in semimetals. The value is only the slope at vanishing concentration, with the pure, cold crystal's Fermi level. A whole at.% would shift and blur the bands, and may add far less, as it may at room temperature. Spin–orbit coupling, which these values lack, raises the small cell's by 79%.", "r²SCAN": 232.0, "PBEsol": 212.0, "RPBE": 196.0, "LAK": 205.0}, {"member": "O bound to a vacancy on the Al site 4d", "note": "Defects add very much in this crystal, as they do in semimetals. The value is only the slope at vanishing concentration, with the pure, cold crystal's Fermi level. A whole at.% would shift and blur the bands, and may add far less, as it may at room temperature. Spin–orbit coupling, which these values lack, raises the small cell's by 43%.", "r²SCAN": 95.9, "PBEsol": 77.4, "RPBE": 64.8, "LAK": 70.3}, {"member": "Cl bound to a vacancy on the Al site 4d", "note": "Defects add very much in this crystal, as they do in semimetals. The value is only the slope at vanishing concentration, with the pure, cold crystal's Fermi level. A whole at.% would shift and blur the bands, and may add far less, as it may at room temperature. Spin–orbit coupling, which these values lack, raises the small cell's by 58%.", "r²SCAN": 221.0, "PBEsol": 197.0, "RPBE": 164.0, "LAK": 172.0}], "agreement": {"margin": 0.1, "all methods": {"on_each_member's_sign": {"agree": 4, "disagree": 0}, "on_each_pair's_order": {"agree": 5, "disagree": 1}}, "PBEsol against r²SCAN": {"on_each_member's_sign": {"agree": 4, "disagree": 0}, "on_each_pair's_order": {"agree": 5, "disagree": 1}, "mean_difference": -16.6, "mean_absolute_difference_as_percent_of_the_mean_size": 10.4, "mean_absolute_difference_in_changes_between_members_as_percent_of_their_mean_size": 11.3}, "RPBE against r²SCAN": {"on_each_member's_sign": {"agree": 4, "disagree": 0}, "on_each_pair's_order": {"agree": 5, "disagree": 1}, "mean_difference": -31.6, "mean_absolute_difference_as_percent_of_the_mean_size": 19.8, "mean_absolute_difference_in_changes_between_members_as_percent_of_their_mean_size": 30.6}, "LAK against r²SCAN": {"on_each_member's_sign": {"agree": 4, "disagree": 0}, "on_each_pair's_order": {"agree": 5, "disagree": 1}, "mean_difference": -25.4, "mean_absolute_difference_as_percent_of_the_mean_size": 15.9, "mean_absolute_difference_in_changes_between_members_as_percent_of_their_mean_size": 26.9}}}]}